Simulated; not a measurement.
{"formula": "Ge3N4", "space_group": "I-43d", "property": "surface energy and band edges", "of": {"face": "(1 1 0)", "termination": "half a plane of Ge, with Ge at 0.60 Å and N at 0.94 Å beneath it as cut"}, "method": {"name": "r²SCAN on a slab, with HSE06 for the band edges that are marked so", "program": "dft", "known_error": "In our tests on ten faces, ionisation energies were on average 0.4 eV off in HSE06 and 0.8 in r²SCAN, and up to 1.1 and 1.7 too low (MgO), and seven faces' affinities 0.3 and 0.4 eV off on average, and up to 0.9 and 1.2; the surface energy is untested."}, "notes": ["The band edges are the crystal's own, and leave out the face's states in the gap.", "The cut leaves half of one plane on each side, and a face that ends in a whole plane can have very different values.", "The cut breaks 12.2 Ge–N (1.85 Å) bonds per nm², for the two new faces together.", "The slab is bare and stoichiometric. A learned potential (PET-OMat) chose its cut and starting positions, from which r²SCAN relaxed it, with its middle held. A reconstruction may have been missed.", "The remaining notes are on the crystal's structure and ground state.", "A real form can lie above another if it is made at high pressure or temperature. DFT can also misrank two forms, as r²SCAN puts rutile above anatase, and hcp Co above bcc.", "The gap in r²SCAN is typically 20 to 30% too narrow, by our tests."], "caution": "Some of these results are doubtful; see the notes after them.", "structure": {"cell": {"a": 6.806}, "sites": [["Ge", "12a", 0.375, 0, 0.25], ["N", "16c", 0.2227, 0.2227, 0.2227]], "relaxed_in": "r²SCAN", "starting_structure": "a calculated one from the Alexandria database", "slab": {"atoms": 140, "thickness_A": 24.1, "surface_cell": {"a": 6.81, "b": 9.62, "gamma": 90.0}}}, "values": {"surface_energy_J_per_m2": 1.96, "ionisation_energy_eV": 6.18, "electron_affinity_eV": 3.79, "ionisation_energy_hse06_eV": 6.78, "electron_affinity_hse06_eV": 3.36, "gap_at_face_eV": 1.99, "filled_surface_states_above_valence_top_eV": 0.41, "tensile_surface_stress_averaged_over_directions_N_per_m": -0.3, "outer_atoms_move_out_from_slab_middle_A": {"Ge": -0.05}}, "ground_state": {"method": "r²SCAN", "program": "dft", "energy_above_hull_meV_per_atom": 58, "magnetic_order": "none"}, "notes_on_the_results": {"notes": ["Relaxing forms new N–N bonds of 1.48 Å.", "It moves Ge atoms by up to 1.2 Å, so the values are of a face that has rearranged, and may no longer end as it was cut.", "Another cut of this face, which the learned potential puts about as low or lower, wasn't calculated to the end or failed a check.", "The remaining notes are on the crystal's structure and ground state.", "The crystal lies 58 meV per atom above another structure of this formula, one from the Materials Project in space group P31c."]}, "run_times": {"this_property": ["The learned potential PET-OMat, first guess at the structure, which DFT may not use (14 atoms): 8 s on 4 vCPUs (AMD EPYC).", "The learned potential PET-OMat, screening and relaxations of candidate slabs, 4 runs (at most 128 atoms): from 2.6 min to 9.2 min (both of those: 1 face) on 16 vCPUs (AMD EPYC), summing to 22 min.", "r²SCAN single point, 24 runs: from 12 s (84 atoms, 4 k-points, cell with vacuum) to 12 min (168 atoms, 30 k-points, cell with vacuum) on 16 vCPUs, summing to 46 min.", "r²SCAN single point, 9 runs: from 17 s (14 atoms, 80 k-points) to 4.0 min (14 atoms, 1,240 k-points) on 4 vCPUs (Intel Xeon), summing to 13 min.", "r²SCAN relaxation in a fixed cell, 6 runs (cell with vacuum): from 23 s (84 atoms, 6 k-points, 7 steps) to 6.0 min (112 atoms, 8 k-points, 21 steps) on 16 vCPUs, summing to 17 min.", "r²SCAN single point with band energies, 3 runs (cell with vacuum): from 1.7 min (140 atoms, 9 k-points, bands at 14 k-points) to 12 min (140 atoms, 6 k-points, bands at 17 k-points) on 16 vCPUs, summing to 15 min.", "r²SCAN single point with band energies (14 atoms, 4×4×4 k-mesh, bands at 1 k-point): 9 s on 4 vCPUs (Intel Xeon).", "HSE06 single point with band energies (14 atoms, 4×4×4 k-mesh, bands at 2 k-points): 39 s on 16 vCPUs (AMD EPYC).", "HSE06 single point, 3 runs (cell with vacuum): from 68 s (84 atoms, 2 k-points) to 2.1 min (70 atoms, 6 k-points) on 16 vCPUs (AMD EPYC), summing to 4.6 min.", "Together these used 29 vCPU-hours.", "These runs were for 7 cuts of its faces together."]}}